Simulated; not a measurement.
{"formula": "Zr4SiTe2", "space_group": "I4/mcm", "property": "Bader charges", "method": {"name": "r²SCAN, with Bader's analysis of the density", "program": "our DFT code", "known_error": "In our tests on over 100 crystals, our DFT code's and VASP's mean charges of an element differed by 0.01 e in the median, and by about 0.3 e at most, in perchlorates, where our DFT code's match a calculation with all the electrons."}, "notes": ["A Bader charge is not an oxidation state: in a salt it's usually smaller, and in an alloy it also counts how the atoms share the space.", "Our own script averages the atoms' charges, and gives any maximum of the density on a bond between two like atoms of a non-metal or metalloid to those atoms.", "Electrons between the atoms, as in an electride, count as an atom's unless the density has a maximum there.", "The values leave out spin–orbit coupling."], "values": {"mean_charges_e": {"Zr": 1.04, "Si": -1.67, "Te": -1.26}, "mean_basin_volumes_Å3": {"Zr": 17.0, "Si": 19.4, "Te": 34.9}}, "structure": {"cell": {"a": 10.975, "c": 5.214}, "sites": [["Zr", "16k", 0.083, 0.2018, 0], ["Si", "4a", 0, 0, 0.25], ["Te", "8h", 0.1462, 0.6462, 0]], "relaxed_in": "r²SCAN", "starting_structure": "a calculated one, made by putting other elements into a structure from the Materials Project or the Crystallography Open Database and relaxing it with the learned potential PET-OMat"}, "ground_state": {"method": "r²SCAN", "program": "our DFT code", "energy_above_hull_meV_per_atom": 33, "magnetic_order": "none"}, "run_times": {"this_property": ["Our DFT code, r²SCAN single point with Bader charges (14 atoms, 320 k-points): 51 s on 4 vCPUs (AMD EPYC)."]}}